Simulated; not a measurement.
{"formula": "MgFe2O4", "space_group": "Cmcm", "property": "lattice thermal conductivity", "of": {"temperature_K": 600}, "method": {"name": "the phonons' Boltzmann equation with three-phonon, four-phonon and isotope scattering but none by spins, and wave-like tunnelling between branches, on forces from r²SCAN+U", "program": "The DFT code, phono3py 4.13 and FourPhonon 1.3, with our own scripts for the force constants", "known_error": "In our tests near 300 K, some in PBEsol, crystals that were too anharmonic for this method or had imaginary modes came out at 0.3 to 4 times the measured value."}, "notes": ["The crystal is taken as perfectly ordered, and any mixing of its elements on one kind of site, as in a solid solution, would usually lower the conductivity, and greatly if their masses differ widely.", "The forces are those of the antiferromagnetic state that was calculated, at 0 K. Heat that the spins carry is left out, and so is their scattering of phonons. That scattering would lower the lattice's part, above all where the spins are disordered. In our test at 300 K, MnF₂, MnO and MnTe, and NiO and Fe₂O₃ with a U, came out at 0.7 to 1.4 times their measured conductivities, but Cr₂O₃ at 3.4 times.", "An element's sites are numbered in the order in which the structure lists them.", "Wavevectors q are in the reciprocal axes of the conventional cell.", "The remaining notes are on the crystal's structure and ground state.", "In our tests on oxides, the gap in r²SCAN with a U missed measured ones by 0.5 eV on average, and was about as often too wide as too narrow.", "r²SCAN+U can choose the wrong magnetic order, or give one to a crystal that really has none."], "caution": "Some of these results are doubtful; see the notes after them.", "structure": {"cell": {"a": 2.89, "b": 9.626, "c": 9.823}, "sites": [["Mg", "4c", 0, 0.1142, 0.25], ["Fe", "8f", 0, 0.368, 0.0754], ["O", "4a", 0, 0, 0], ["O", "4c", 0, 0.4627, 0.25], ["O", "8f", 0, 0.2735, 0.6158]], "relaxed_in": "r²SCAN+U (U = 2.5 eV on Fe)", "starting_structure": "a calculated one from the Open Quantum Materials Database"}, "values": {"conductivity_W_per_m_K": null}, "ground_state": {"method": "r²SCAN+U", "program": "dft", "energy_above_hull_meV_per_atom": 100, "magnetic_order": "antiferromagnetic"}, "notes_on_the_results": {"notes": ["The conductivity isn't settled, since at 600 K the calculated widths of its phonons are on average 12.1% of their frequencies, and we trust this perturbation theory only up to 8%. The fitted force constants give no imaginary phonon.", "The solution itself came to 2.75 W/(m K), as a mean over directions. That and the figures below may be far off, and count as no values. In our tests, crystals that were too anharmonic mostly came out at 0.4 to 0.9 times their measured conductivities, but CuI at 4 times. The force constants were fitted to the forces in 50 randomly displaced supercells, with Born charges found by perturbation theory with PBEsol+U, on the crystal as relaxed in that, with a U of 3.5 eV on Fe.", "By direction, the solution came to 3.21 W/(m K) along a, 2.45 along b and 2.58 along c.", "The heat capacity is 3.96 MJ/(m³ K). In displacements as large as classical thermal motion's, the cubic forces are 20% of the harmonic ones. The strongest bonds set that figure, which says little of a loosely held atom. Over all the modes, most of which carry little heat, the phonons' widths are on average 12.1% of their frequencies. Four-phonon collisions make 24% of the scattering of those that carry the heat.", "Half of the heat is carried by phonons below 94 cm⁻¹, and nine tenths below 347, in a spectrum that reaches 674. Half is carried by free paths of over 5.2 nm, in modes that hold 0.76% of the heat capacity. Half is carried by phonons that are faster than 4.2 km/s, and half by those that live longer than 0.98 ps. These medians follow whichever modes still carry the heat, so more scattering can raise them.", "By frequency, in steps of 50 cm⁻¹ from zero, the shares of the heat are 12, 41, 12, 10, 7, 5, 3, 3 and 3%, with 4% above 450. By branch, counted from the lowest at each wavevector, the first 6 carry 8, 24, 12, 16, 6 and 1%, and the other 36 together 32%.", "These are the 8 modes with the largest shares of the heat on this mesh of 650 wavevectors, each with its number of equivalent wavevectors, its frequency, speed and lifetime, and their joint share: branch 4 at q = (0, 1/5, 1/5), ×4, 81 cm⁻¹, 8.0 km/s, 4.9 ps, 4.9%; branch 4 at q = (0, 0, 1/5), ×2, 54 cm⁻¹, 7.8 km/s, 8.6 ps, 4.5%; branch 2 at q = (0, 1/5, 1/5), ×4, 44 cm⁻¹, 4.3 km/s, 11 ps, 3.2%; branch 2 at q = (0, 0, 1/5), ×2, 32 cm⁻¹, 4.6 km/s, 18 ps, 3.2%; branch 3 at q = (0, 1/5, 0), ×2, 59 cm⁻¹, 8.5 km/s, 4.7 ps, 2.9%; branch 2 at q = (1/13, 1/5, 0), ×4, 58 cm⁻¹, 5.4 km/s, 5.2 ps, 2.7%; branch 2 at q = (1/13, 1/5, 1/5), ×8, 68 cm⁻¹, 4.9 km/s, 3.2 ps, 2.5%; branch 2 at q = (0, 1/5, 0), ×2, 34 cm⁻¹, 4.8 km/s, 11 ps, 2.2%. The modes nearest Γ also stand for the longer waves that the mesh misses, so their shares, and those of the lowest frequencies, depend on the mesh. The four-phonon rates are sampled at random, so the lifetime and share of a mode that is scattered mostly that way can be far off.", "It would be 29% higher without four-phonon scattering, the same with one isotope of each element, and the same by relaxation times. Tunnelling between modes gives 37% of it, or 1.0 W/(m K), which is left out of the shares of the heat above. Our own correction for the longest sound waves, which phono3py's mesh samples poorly, gives 8% of the conductivity. In grains of 100 nm, whose walls scatter every phonon, it is 2.53 W/(m K), or 92% as much. That includes 1.0 W/(m K) of tunnelling, which was calculated again with the walls' scattering added to the modes' widths. Of the heat in those grains, tunnelling aside, half is carried below 109 cm⁻¹ and nine tenths below 365, and the lowest three branches carry 41%. With tunnelling, the conductivity within such a grain is 3.12 W/(m K) along a, 2.19 along b and 2.26 along c. Tunnelling isn't calculated again for the mean values without four-phonon scattering and with one isotope of each element, but is held at 1.0 W/(m K).", "By the fitted force constants, the lowest optical mode at Γ is 55 cm⁻¹, moving the atoms mostly along a, with 74% of its kinetic energy on Fe and 26% on O (21% on O3); and the lowest mode of the waves that double the cell, at q = (0, 0, 1/2), is 40 cm⁻¹, moving the atoms mostly along a, with 64% of its kinetic energy on Fe and 29% on O (18% on O3). Under 40 cm⁻¹ the fit can be off by tens of cm⁻¹, and can hide a weak instability. A mode can be low because its atoms are heavy, so these shares needn't show which atom is held most loosely.", "At 600 K its phonons are strongly damped. Heat then also shifts their frequencies, which is left out, and can change the value by a third or more.", "A separate calculation of its harmonic spectrum, by frozen waves, found no imaginary mode at its own wavevectors.", "The remaining notes are on the crystal's structure and ground state.", "The crystal lies 100 meV per atom above another structure of this formula, one from the Materials Project in space group P4_122."]}, "run_times": {"this_property": ["Drawing of randomly displaced supercells: 3 s on 4 vCPUs (AMD EPYC).", "r²SCAN+U single point, 54 runs (spin-polarised): from 32 s (84 atoms, 2×2×2 k-mesh) to 3.6 min (112 atoms, 24 k-points) on 16 vCPUs (AMD EPYC), summing to 74 min.", "PBEsol+U single point (28 atoms, 32 k-points, spin-polarised): 17 s on 4 vCPUs (AMD EPYC).", "PBEsol+U single point (28 atoms, 144 k-points, spin-polarised): 14 s on 16 vCPUs (AMD EPYC).", "PBEsol+U relaxation (28 atoms, 32 k-points, spin-polarised, 5 steps): 16 s on 16 vCPUs (AMD EPYC).", "PBEsol+U single point with band energies, 2 runs (28 atoms, 144 k-points, spin-polarised): 14 s (bands at 9 k-points) and 31 s (bands at 74 k-points) on 16 vCPUs (AMD EPYC).", "PBEsol+U DFPT permittivity and Born charges with their ground state (28 atoms, 96 k-points, 384-point k-mesh for the field's response in a reduced basis, spin-polarised): 11 min on 16 vCPUs (AMD EPYC).", "phono3py and FourPhonon, phonon Boltzmann transport with three-phonon scattering and randomly sampled four-phonon processes, after a fit of force constants to given forces (14 atoms, 650 three-phonon q-points): 4.2 min on 16 vCPUs (AMD EPYC).", "Together these used 24 vCPU-hours."]}}